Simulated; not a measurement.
{"formula": "ZrGeTeSe3", "space_group": "Cmc2_1", "property": "band gap under pressure", "method": {"name": "r²SCAN+rVV10, from cells of slightly less and more volume with the shape and atoms relaxed, at 0 K", "program": "dft", "known_error": "In our tests of r²SCAN on nine mostly stiff crystals without moments, the gap's dE/d ln V was on average 1.0 eV from the measured one and its dE/dP 7 meV per GPa, though a soft crystal's error per GPa can be many times that."}, "notes": ["Its molecules, chains or layers are only weakly bound to one another, so the modulus, and any slope per GPa, is rough.", "The slopes leave out spin–orbit coupling, which can change them.", "The remaining notes are on the crystal's structure and ground state.", "Without spin–orbit coupling, a narrow gap in r²SCAN+rVV10 of a compound of Sb, Te, Hg or Tl can be too wide as well as too narrow."], "values": {"gap_slope_with_pressure_meV_per_GPa": -81.9, "gap_slope_with_log_volume_eV": 2.04, "least_direct_gap_slope_with_log_volume_eV": 2.47, "hydrostatic_bulk_modulus_GPa": 24.9}, "structure": {"cell": {"a": 3.809, "b": 15.525, "c": 10.478}, "sites": [["Zr", "4a", 0, 0.1543, 0], ["Ge", "4a", 0, 0.2779, 0.2011], ["Te", "4a", 0, 0.4029, 0.6996], ["Se", "4a", 0, 0.1207, 0.7329], ["Se", "4a", 0, 0.2275, 0.4256], ["Se", "4a", 0, 0.4737, 0.4807]], "relaxed_in": "r²SCAN+rVV10", "starting_structure": "a calculated one from the Open Quantum Materials Database"}, "ground_state": {"method": "r²SCAN+rVV10", "program": "dft", "energy_above_hull_meV_per_atom": 15, "band_gap_eV": 0.56, "band_gap_with_spin_orbit_eV": 0.54, "magnetic_order": "none"}, "notes_on_the_results": {"notes": ["With 2% less and more volume (steps of 0.02 in ln V), and the shape and atoms relaxed, the pressure changes by +0.55 and −0.45 GPa, which is a bulk modulus of 24.9 GPa. Each 1% of volume changes a by 0.11%, b by 0.75% and c by 0.14%.", "The r²SCAN+rVV10 gap changes by −40 meV when squeezed and by +42 meV when stretched, so dE/d ln V is 2.04 eV and dE/dP is −81.9 meV per GPa.", "The least direct gap changes by −50 meV when squeezed and by +49 meV when stretched, so its dE/d ln V is 2.47 eV and its dE/dP is −99.3 meV per GPa."]}, "run_times": {"this_property": ["r²SCAN+rVV10 relaxation in a fixed cell, 6 runs (12 atoms, 120 k-points): from 11 s (1 step) to 28 s (6 steps) on 16 vCPUs (AMD EPYC), summing to 2.0 min.", "r²SCAN+rVV10 single point with band energies, 3 runs (12 atoms, 80 k-points, bands at 56 k-points): 16 to 18 s each on 16 vCPUs (AMD EPYC), summing to 50 s.", "Together these used 46 vCPU-minutes."]}}